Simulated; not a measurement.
{"formula": "Ag2O", "space_group": "Ibam", "property": "electric field gradients and quadrupole couplings", "method": {"name": "r²SCAN", "program": "dft", "known_error": "In our tests on 74 crystals, 83 quadrupole couplings of various elements lay typically 10% from the measured ones, and within 25% four times in five, though small ones can be far off."}, "notes": ["The gradients are for atoms at rest. Vzz is the tensor's principal value of largest size. A coupling is the size of eQVzz/h, for the isotope's tabulated quadrupole moment Q (Stone, IAEA, INDC(NDS)-0833, 2021). A site's number counts its element's sites in the structure's order.", "The remaining notes are on the crystal's structure and ground state.", "r²SCAN puts Cu's and Ag's filled d levels too high, so such a compound's gap is typically 0.8 to 1.5 eV too narrow, and can close."], "values": {"sites": {"Ag1": {"Vzz_1e21_V_per_m2": 4.7, "asymmetry": 0.41}, "Ag2": {"Vzz_1e21_V_per_m2": -19.1, "asymmetry": 0.04}, "Ag3": {"Vzz_1e21_V_per_m2": -16.5, "asymmetry": 0.04}, "O": {"Vzz_1e21_V_per_m2": 1.81, "asymmetry": 0.78, "Vzz_axis": "along c", "isotope": "17O", "quadrupole_coupling_size_MHz": 1.12, "highest_NQR_line_MHz": 0.308}}}, "structure": {"cell": {"a": 6.641, "b": 9.551, "c": 6.255}, "sites": [["Ag", "4a", 0, 0, 0.25], ["Ag", "4d", 0.5, 0, 0], ["Ag", "8e", 0.25, 0.25, 0.25], ["O", "8j", 0.2241, 0.1057, 0]], "relaxed_in": "r²SCAN", "starting_structure": "a calculated one from the Materials Project"}, "ground_state": {"method": "r²SCAN", "program": "dft", "energy_above_hull_meV_per_atom": 16, "magnetic_order": "none"}, "notes_on_the_results": {"notes": ["By Löwdin's projections, O's p orbital along the axis of Vzz holds 1.67 electrons, and the two across it 1.71 each on average. These counts move charge from anions to cations, so they compare only between sites with like neighbours, and to about 0.03 electron. In our tests an imbalance of under 0.2 electron followed the gradient poorly.", "The remaining notes are on the crystal's structure and ground state.", "The crystal lies 16 meV per atom above another structure of this formula, a measured one (COD 1010486) in space group Pn-3m."]}, "run_times": {"this_property": ["r²SCAN single point with electric field gradients (12 atoms, 192 k-points): 19 s on 4 vCPUs (Intel Xeon).", "r²SCAN single point (12 atoms, 192 k-points): 39 s on 4 vCPUs (Intel Xeon).", "Together these used 3.9 vCPU-minutes."]}}